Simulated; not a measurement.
{"formula": "BaLa2O4", "space_group": "Pnma", "property": "point defect", "of": {"defect": "N on O's site", "site": ["O", "4c", 0.2852, 0.25, 0.8219]}, "method": {"name": "HSE06 supercell at one k-point, with the atoms held where r²SCAN left them after a search in PBEsol, and corrected for its size", "program": "VASP 6.6.1, with our DFT code for the band gap and the permittivities, and pydefect 0.10.1 for the correction", "known_error": "Only two deep acceptors' levels were checked, which were 0.06 and 0.13 eV deeper than measured."}, "notes": ["The remaining notes are on the crystal's structure and ground state.", "The gap in r²SCAN is typically 20 to 30% too narrow, by our tests."], "caution": "Some of these results are doubtful; see the notes after them.", "structure": {"cell": {"a": 10.715, "b": 3.703, "c": 12.652}, "sites": [["Ba", "4c", 0.2508, 0.25, 0.1456], ["La", "4c", 0.0733, 0.25, 0.8851], ["La", "4c", 0.0844, 0.25, 0.3886], ["O", "4c", 0.0684, 0.25, 0.5778], ["O", "4c", 0.2852, 0.25, 0.8219], ["O", "4c", 0.3726, 0.25, 0.5164], ["O", "4c", 0.4915, 0.25, 0.2837]], "relaxed_in": "r²SCAN", "starting_structure": "a calculated one from the Materials Project"}, "values": {"host_band_gap_eV": 4.55, "stable_charges": null, "transition_levels": [{"charges": "+3/+2", "above_valence_band_eV": 1.32, "below_conduction_band_eV": 3.22}, {"charges": "+2/0", "above_valence_band_eV": null, "below_conduction_band_eV": null}, {"charges": "0/-1", "above_valence_band_eV": 2.15, "below_conduction_band_eV": 2.4}]}, "ground_state": {"method": "r²SCAN", "program": "our DFT code", "energy_above_hull_meV_per_atom": 0, "magnetic_order": "none"}, "notes_on_the_results": {"notes": ["Charges from +3 to −1 were calculated, in a supercell of 84 atoms whose images lie 10.7 Å apart. There, at one mean-value k-point, away from Γ, VASP relaxed 17 defect structures with PBEsol, and then, with r²SCAN, the best at each charge that the defect held. A relaxation stops, often at its first step in the second functional, once it is predicted to gain under 4 meV more in the first or 8 meV in the second, and that gain is counted. One that runs out of steps may have up to 50 meV left. The size correction (after Kumagai and Oba) uses a static permittivity of 24 to 32 by axis. Of three sites it is on the one that is lowest at a charge of −1, by 0.08 and 0.24 eV in PBEsol. Its other charges were started only there, and on another site its levels may differ. Of the four sites that O has, only three were calculated.", "VASP then ran HSE06 on five of the defect's structures and on the perfect cell, with the atoms held. Those are the states that were stable in r²SCAN or might become so, and the hybrid hasn't tested any other charge. The valence-band top is the perfect cell's highest level, moved by r²SCAN's step from its k-point to the true top, and the gap of 4.5 eV is HSE06's by our DFT code.", "The study in r²SCAN has these doubts. The closed shell at a charge of +1 came out unstable beside a stable open one, from whose structure it wasn't started. So a lower form or spin of it may have been missed, and its energy and levels aren't settled. The hybrid ran only on its structures, so a level beside a charge of +1 isn't settled here either.", "As the Fermi level rises through the gap, the defect's charge seems to go from +3 to +2, then 0, then −1. (+3/+2) lies 1.32 eV above the valence-band top and 3.22 eV below the conduction-band bottom. (+2/0) isn't settled, and came out 1.49 eV above the valence-band top and 3.05 eV below the conduction-band bottom. It takes more than one electron at once (negative U), and there the charge +1 lies 0.68 eV higher. (0/−1) lies 2.15 eV above the valence-band top and 2.40 eV below the conduction-band bottom.", "Counting from the valence-band top, the study from r²SCAN's energies, in the same gap, has (+3/+2) at 1.33 eV; (+2/0) at 1.36 eV; (0/−1) at 2.16 eV. Not all of that study's levels are settled.", "At a charge of −1, it has 3 La at 2.38 to 2.40 Å and 2 Ba at 2.91 Å, where O had 3 La at 2.41 to 2.47 Å and 2 Ba at 2.92 Å. At a charge of 0, with one unpaired electron and 76% of the atoms' spin on one N, it has 3 La at 2.36 to 2.58 Å and 2 Ba at 2.94 Å, where O had 3 La at 2.41 to 2.47 Å and 2 Ba at 2.92 Å. At a charge of +2, with one unpaired electron and 65% of the atoms' spin on one N, it has 1 O at 1.39 Å and 2 Ba at 2.89 Å, where O had 3 La at 2.41 to 2.47 Å and 2 Ba at 2.92 Å (of which 3 La are now 2.66 to 2.70 Å away), and one O atom has moved 2.8 Å towards the defect's site. At a charge of +3, with two unpaired electrons and 90% of the atoms' spin on one N and one O, it has 1 O at 1.28 Å and 2 Ba at 2.86 Å, where O had 3 La at 2.41 to 2.47 Å and 2 Ba at 2.92 Å (of which 3 La are now 2.74 to 2.87 Å away), and lies 0.3 Å off the site, and one O atom has moved 3.0 Å towards the defect's site.", "At a charge of +3, HSE06 leaves a force of 1.6 eV/Å, net of any in the perfect cell, on an atom, so that state might gain up to some tenths of an eV by relaxing.", "Much of the conduction-band bottom lies on La, whose 4f levels r²SCAN misplaces, so the defect's levels are less sure than usual.", "No charge more positive than +3 was calculated, though it may reach one, so a level may be missing. Each charge's spin was chosen in PBEsol, at a k-point that splits degenerate levels, so a higher one may be the true one. Only the nearest neighbours are listed, so longer bonds may be left out.", "HSE06 often makes so wide a gap too narrow, by a few tenths of an eV or, in the widest, by over 2 eV, so levels may lie further from one edge or both than is given, and one just inside the true gap may be missed.", "The remaining notes are on the crystal's structure and ground state.", "Learned potentials relaxed some other structures of this formula and put them higher, and DFT didn't calculate them, so one may still be lower."]}, "run_times": {"this_property": ["Our DFT code, r²SCAN single point (28 atoms, 20 k-points): 31 s on 4 vCPUs (AMD EPYC).", "Our DFT code, HSE06 single point with band energies (28 atoms, 12 k-points, bands at 2 k-points): 4.3 min on 16 vCPUs (AMD EPYC).", "Our DFT code, r²SCAN single point with band energies (28 atoms, 48 k-points, bands at 4 k-points): 13 s on 16 vCPUs (AMD EPYC).", "Our DFT code, r²SCAN DFPT Γ-point phonons, permittivity and Born charges with their ground state (28 atoms, 20 k-points, further k-points of its own for the field's response): 88 s on 16 vCPUs (AMD EPYC).", "pydefect, finite-size charge corrections, 22 runs: 2 to 4 s each on 4 vCPUs, summing to 63 s.", "Its runs, timed or not, include those on the perfect crystal, and the semilocal search for the defect's structures."]}}